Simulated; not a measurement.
{"formula": "CsRb2CdH5", "space_group": "I4/mcm", "property": "point defect", "of": {"defect": "Ba on Cs's site"}, "method": {"name": "HSE06 supercell at one k-point, with the atoms held where r²SCAN left them after a search in PBEsol, and corrected for its size", "program": "VASP 6.6.1, with our DFT code for the band gap and the permittivities, and pydefect 0.10.1 for the correction"}, "notes": ["Charges from +1 to −1 were calculated, in a supercell of 72 atoms whose images lie 11.4 Å apart. There, at one mean-value k-point, away from Γ, VASP relaxed twelve defect structures with PBEsol, and then, with r²SCAN, the best at each charge that the defect held. A relaxation stops, often at its first step in the second functional, once it is predicted to gain under 4 meV more in the first or 8 meV in the second, and that gain is counted. One that runs out of steps may have up to 50 meV left. The size correction (after Kumagai and Oba) uses a static permittivity of 7.4 to 8.1 by axis.", "Only the nearest neighbours are listed, so longer bonds may be left out.", "The remaining notes are on the crystal's structure and ground state.", "The gap in r²SCAN is typically 20 to 30% too narrow, by our tests."], "caution": "Some of these results are doubtful; see the notes after them.", "structure": {"cell": {"a": 8.079, "c": 12.334}, "sites": [["Cs", "4a", 0, 0, 0.25], ["Rb", "8h", 0.1804, 0.6804, 0], ["Cd", "4b", 0, 0.5, 0.25], ["H", "4c", 0, 0, 0], ["H", "16l", 0.1269, 0.6269, 0.3413]], "relaxed_in": "r²SCAN", "starting_structure": "a calculated one from the Alexandria database"}, "values": {"host_band_gap_eV": 3.79, "stable_charges": [1, 0], "transition_levels": [{"charges": "+1/0", "above_valence_band_eV": 3.49, "below_conduction_band_eV": 0.3}]}, "ground_state": {"method": "r²SCAN", "program": "our DFT code", "energy_above_hull_meV_per_atom": 0, "magnetic_order": "none"}, "notes_on_the_results": {"notes": ["VASP then ran HSE06 on three of the defect's structures and on the perfect cell, with the atoms held. Those are the states that were stable in r²SCAN or might become so, and the hybrid hasn't tested any other charge. The valence-band top is the perfect cell's highest level, moved by r²SCAN's step from its k-point to the true top, and the gap of 3.8 eV is HSE06's by our DFT code.", "As the Fermi level rises through the gap, the defect's charge goes from +1 to 0. (+1/0) lies 3.49 eV above the valence-band top and 0.30 eV below the conduction-band bottom. No negative state was found to be stable in the gap (though the crossing (0/−1) lies only 0.13 eV inside the conduction band).", "Counting from the valence-band top, the study from r²SCAN's energies, in the same gap, has (+1/0) at 3.44 eV.", "At a charge of +1, it has 10 H at 2.74 to 3.06 Å, where Cs had 10 H at 3.08 to 3.38 Å. At a charge of 0, with one unpaired electron and 32% of the atoms' spin on one Ba, it has 9 H at 2.78 to 3.41 Å, where Cs had 10 H at 3.08 to 3.38 Å (of which 1 H is now 3.95 Å away).", "At a charge of −1 the extra electrons spread widely from each of the search's usual starting structures that settled in PBEsol, whose conduction band lies too low. So four distorted starting structures were relaxed again at a k-point where that band lies 0.38 eV higher. The lowest structure that kept those electrons localised gave no such state back at the usual k-point, with its atoms held. A DX centre isn't ruled out.", "HSE06 often makes so wide a gap too narrow, by a few tenths of an eV or, in the widest, by over 2 eV, so levels may lie further from one edge or both than is given, and one just inside the true gap may be missed."], "on_the_method": {"known_error": "Twenty donors' levels were 0.13 eV from measured ones on average, but the eight deeper than 0.1 eV were 0.3 off and the worst 1.2."}}, "run_times": {"this_property": ["Our DFT code, r²SCAN single point (18 atoms, 3×3×3 k-mesh): 7 s on 4 vCPUs (Intel Xeon).", "Our DFT code, HSE06 single point with band energies (18 atoms, 16 k-points, bands at 1 k-point): 44 s on 16 vCPUs (Intel Xeon).", "Our DFT code, r²SCAN single point with band energies (18 atoms, 75 k-points, bands at 4 k-points): 11 s on 4 vCPUs (Intel Xeon).", "Our DFT code, r²SCAN DFPT Γ-point phonons, permittivity and Born charges with their ground state (18 atoms, 3×3×3 k-mesh, further k-points of its own for the field's response): 42 s on 16 vCPUs (Intel Xeon).", "pydefect, finite-size charge corrections, 14 runs: 1 to 2 s each on 4 vCPUs, summing to 24 s.", "Its runs, timed or not, include those on the perfect crystal, and the semilocal search for the defect's structures."]}}